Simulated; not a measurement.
{"formula": "K2SeBr6", "space_group": "P4/mnc", "property": "surface energy and band edges", "of": {"face": "(1 0 1)", "termination": "Br, with KBr at 0.30 Å beneath it as cut"}, "method": {"name": "r²SCAN+rVV10 on a slab, with HSE06 for the band edges that are marked so", "program": "dft", "known_error": "In our tests on ten faces, ionisation energies were on average 0.4 eV off in HSE06 and 0.8 in r²SCAN, and up to 1.1 and 1.7 too low (MgO), and seven faces' affinities 0.3 and 0.4 eV off on average, and up to 0.9 and 1.2; the surface energy is untested."}, "notes": ["The cut breaks 13.0 K–Br (3.40 to 4.02 Å) bonds per nm², for the two new faces together.", "The slab is bare and stoichiometric. A learned potential (PET-OMat) chose its cut and starting positions, from which r²SCAN+rVV10 relaxed it, with its middle held. A reconstruction may have been missed.", "The remaining notes are on the crystal's structure and ground state.", "The gap of a halide in r²SCAN+rVV10 is typically 25 to 35% too narrow, by our tests."], "structure": {"cell": {"a": 7.163, "c": 10.763}, "sites": [["K", "4d", 0, 0.5, 0.25], ["Se", "2a", 0, 0, 0], ["Br", "4e", 0, 0, 0.2403], ["Br", "8h", 0.2053, 0.2957, 0]], "relaxed_in": "r²SCAN+rVV10", "starting_structure": "a calculated one from the Materials Cloud three-dimensional crystals database, as copied in the data set Massive Atomic Diversity", "slab": {"atoms": 54, "thickness_A": 17.9, "surface_cell": {"a": 7.16, "b": 12.93, "gamma": 90.0}}}, "values": {"surface_energy_J_per_m2": 0.16, "ionisation_energy_eV": 6.52, "electron_affinity_eV": 4.51, "ionisation_energy_hse06_eV": 6.76, "electron_affinity_hse06_eV": 4.29, "gap_at_face_eV": 2.0, "tensile_surface_stress_averaged_over_directions_N_per_m": 0.0, "outer_atoms_move_out_from_slab_middle_A": {"Br": -0.06}}, "ground_state": {"method": "r²SCAN+rVV10", "program": "dft", "energy_above_hull_meV_per_atom": 0, "magnetic_order": "none"}, "run_times": {"this_property": ["The learned potential PET-OMat, first guess at the structure, which DFT may not use (18 atoms): 10 s on 4 vCPUs (AMD EPYC).", "The learned potential PET-OMat, screening and relaxations of candidate slabs, 3 runs (at most 128 atoms): from 1.7 min (1 face) to 7.8 min (12 faces) on 16 vCPUs (AMD EPYC), summing to 12 min.", "r²SCAN+rVV10 relaxation in a fixed cell, 6 runs (cell with vacuum, 5 steps): from 28 s (36 atoms, 6 k-points) to 70 s (90 atoms, 3 k-points) on 16 vCPUs (AMD EPYC), summing to 4.6 min.", "r²SCAN+rVV10 single point, 7 runs (cell with vacuum): from 18 s (36 atoms, 6 k-points) to 47 s (90 atoms, 3 k-points) on 16 vCPUs, summing to 3.1 min.", "r²SCAN+rVV10 single point, 5 runs: from 14 s (18 atoms, 24 k-points) to 39 s (36 atoms, 4 k-points, cell with vacuum) on 4 vCPUs (AMD EPYC), summing to 1.9 min.", "r²SCAN+rVV10 single point with band energies, 3 runs (cell with vacuum): from 45 s (54 atoms, 6 k-points, bands at 14 k-points) to 2.0 min (90 atoms, 3 k-points, bands at 10 k-points) on 16 vCPUs (AMD EPYC), summing to 3.6 min.", "r²SCAN+rVV10 single point with band energies, 2 runs (18 atoms, bands at 1 k-point): 12 s (18 k-points) and 19 s (32 k-points) on 4 vCPUs (AMD EPYC).", "HSE06 single point (18 atoms, 32 k-points): 23 s on 32 vCPUs (AMD EPYC).", "HSE06 single point, 3 runs (cell with vacuum): from 40 s (36 atoms, 2 k-points) to 1.9 min (54 atoms, 2 k-points) on 16 vCPUs (AMD EPYC), summing to 3.6 min.", "Together these used 7.7 vCPU-hours.", "These runs were for 3 cuts of its faces together."]}}